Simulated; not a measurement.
{"formula": "Ba3SrO4", "space_group": "Cmmm", "property": "point defect", "of": {"defect": "Ba vacancy", "site": ["Ba", "2a", 0, 0, 0]}, "method": {"name": "r²SCAN supercell at one k-point, searched from several starting structures in PBEsol, corrected for its size, and set against HSE06's band edges", "program": "VASP 6.6.1, with our DFT code for the band edges and the permittivity, and pydefect 0.10.1 for the correction"}, "notes": ["At a charge of 0 or above, the vacancy's holes can bond the anions around it in many ways. So further starting structures brought those anions together, or moved one towards the empty site. The most promising new structures, if any, were also relaxed in r²SCAN, and count where it finds them clearly lower. A still lower one isn't ruled out.", "The remaining notes are on the crystal's structure and ground state.", "The gap in r²SCAN is typically 20 to 30% too narrow, by our tests."], "caution": "Some of these results are doubtful; see the notes after them.", "structure": {"cell": {"a": 7.719, "b": 10.903, "c": 3.853}, "sites": [["Ba", "2a", 0, 0, 0], ["Ba", "4f", 0.25, 0.25, 0.5], ["Sr", "2b", 0.5, 0, 0], ["O", "4h", 0.2595, 0, 0.5], ["O", "4i", 0, 0.2559, 0]], "relaxed_in": "r²SCAN", "starting_structure": "a calculated one from the Alexandria database"}, "values": {"host_band_gap_eV": 3.4, "stable_charges": [0, -1, -2], "further_charges_may_be_stable": true, "transition_levels": [{"charges": "0/-1", "above_valence_band_eV": null, "below_conduction_band_eV": null}, {"charges": "-1/-2", "above_valence_band_eV": 0.53, "below_conduction_band_eV": 2.87}], "formation_energy_with_fermi_level_at_valence_band_top_eV": {"0": null, "-1": 2.57, "-2": 3.1}, "formation_energy_with_fermi_level_in_mid_gap_eV": -0.3, "growth_for_these_energies": {"favours_the_defect": "most", "chemical_potentials_from_elements_at_0_K_eV": {"Ba": -4.42}, "in_equilibrium_with": ["the phases into which the crystal would decompose, in its place", "O₂ gas at 1000 K and 1 bar", "solid BaO from the Materials Project"]}, "opposite_growth": {"chemical_potentials_from_elements_at_0_K_eV": {"Ba": -0.06}, "in_equilibrium_with": ["the phases into which the crystal would decompose, in its place", "solid BaO from the Materials Project", "solid Ba₂O from our own calculations"], "adds_to_formation_energy_eV": 4.36}, "unpaired_electrons": {"-1": 1, "-2": 0}}, "ground_state": {"method": "r²SCAN", "program": "our DFT code", "energy_above_hull_meV_per_atom": 24, "magnetic_order": "none"}, "notes_on_the_results": {"notes": ["Charges from +2 to −2 were calculated, in a supercell of 48 atoms whose images lie 10.2 Å apart. There, at one mean-value k-point, away from Γ, VASP relaxed 16 defect structures with PBEsol, and then, with r²SCAN, the best at each charge that the defect held. A relaxation stops, often at its first step in the second functional, once it is predicted to gain under 4 meV more in the first or 8 meV in the second, and that gain is counted. One that runs out of steps may have up to 50 meV left. The size correction (after Kumagai and Oba) uses a static permittivity of 49 to 64 by axis. Of two sites it is on the one that is lowest at a charge of −2, by 0.97 eV in PBEsol. Its other charges were started only there, and on another site its levels may differ.", "Aligned by the mean electrostatic potential, HSE06's valence-band top lies 0.73 eV below r²SCAN's, and its conduction-band bottom 0.31 eV above r²SCAN's, whose gap is 2.36 eV with the supercell's settings. Unless it is said below, a deep level stays put while those edges move, so its depth changes by that edge's shift.", "The level (0/−1) isn't given: a further hole may well be held like the one before it, but this method can't show how deeply. It isn't known whether the defect can turn positive.", "At a charge of −2, its 6 nearest O (at first 2.78 Å away) move about 0.25 Å outwards. At a charge of −1, with one unpaired electron, its 6 nearest O (at first 2.78 Å away) move about 0.2 Å outwards.", "At a charge of 0 it or the atoms near it can rearrange, but the best such structure that was found misses being stable by 0.67 eV where it comes nearest: one O atom nearby moves 1.2 Å towards the site, and then has 1 O at 1.53 Å, while one other O atom moves 1.2 Å towards the site.", "These energies put the crystal 24 meV per atom above its competing phases of other formulas, which is within the functional's error, so it is taken as level with them, which narrows the chemical potentials' range or fixes them.", "The following capture's numbers are only for information, and aren't settled, since its level may in truth be shallow. At a charge of −1 the defect can capture an electron from the conduction-band bottom, which frees 2.87 eV. The atoms then move, by 0.6 amu^½ Å in mass-weighted distance, and give 0.35 eV to phonons, so the emission peaks at 2.52 eV. Of that relaxation, 0.33 eV is the correction for the cell's size, mostly for the ions' polarisation beyond it. The motion and its forces are only those within the cell. They relax too little within the cell for the phonons' energy to be told from noise, but by a classical estimate the band is 0.32 eV wide at half its height at 300 K. As it came, that energy is 33 meV, for a Huang–Rhys factor of 10.5, which is only for information. The two states' parabolas cross 4.6 eV up, which is the classical barrier to capture without light. Any error in HSE06's gap passes into these energies.", "These further numbers aren't settled. By r²SCAN's own states, at +1, 0, −1 and −2, (0/−1) lies 0.66 eV inside the valence band.", "These numbers aren't settled, and are only for information. With the Fermi level at the valence-band top, the formation energy came out at 3.44 eV at a charge of +1 and 2.57 eV or less at 0. A bound isn't a run's energy, but that of the next charge with a weakly bound carrier added.", "O₂ is taken as no richer than at 1000 K and 1 bar, and all else is at 0 K. With the Fermi level less than 1.85 eV below the conduction-band bottom its energy is below zero, so it would form until it had pushed the Fermi level back.", "The level (−1/−2) lies inside r²SCAN's own valence band, and would leave the gap if it moved with that edge to HSE06's. The depth of the level (−1/−2) is nearly all the valence-band top's move to HSE06's and the size correction, so it may in truth be shallow. Only the nearest neighbours are listed, so longer bonds may be left out. HSE06 often makes so wide a gap too narrow, by a few tenths of an eV or, in the widest, by over 2 eV, so levels may lie further from one edge or both than is given, and one just inside the true gap may be missed. The edges' error also passes into the formation energies of charged states, and of those with a shallow or localised carrier."], "on_the_method": {"known_error": "This sort of defect wasn't checked systematically, but donors' levels deeper than 0.1 eV were 0.4 eV from measured ones on average, and anion vacancies' 0.6 eV; formation energies were 0.5 eV off for Schottky and Frenkel pairs, nearly all in halides, and a like calculation of neutral oxygen vacancies was 0.8 eV off."}}, "run_times": {"this_property": ["Our DFT code, r²SCAN single point (8 atoms, 54 k-points): 5 s on 4 vCPUs (AMD EPYC).", "Our DFT code, HSE06 single point with band energies (8 atoms, 54 k-points, bands at 1 k-point): 27 s on 16 vCPUs (AMD EPYC).", "Our DFT code, r²SCAN single point with band energies (8 atoms, 128 k-points, bands at 4 k-points): 7 s on 4 vCPUs (AMD EPYC).", "Our DFT code, r²SCAN DFPT Γ-point phonons, permittivity and Born charges with their ground state (8 atoms, 96 k-points, further k-points of its own for the field's response): 20 s on 16 vCPUs (AMD EPYC).", "pydefect, finite-size charge corrections, 23 runs: 2 to 5 s each on 4 vCPUs (AMD EPYC), summing to 66 s.", "Its runs, timed or not, include those on the perfect crystal, and any on an element, but not those behind its hull of competing phases."]}}